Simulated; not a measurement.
{"formula": "Na3CoO2", "space_group": "P4_2/mnm", "property": "phonon spectrum", "method": {"name": "harmonic phonons by finite displacements in r²SCAN", "program": "The DFT code for the forces and phonopy 4.13 for the interpolation, with our own scripts for the force constants and sums", "known_error": "In our tests of r²SCAN on magnetic insulators, mostly with a U, the highest optical frequency at Γ, without any longitudinal shift, was typically 1% from the measured one and at worst 35% (17 crystals), and the entropy, which lacks the spins' part, up to 22% too low (4)."}, "notes": ["The force constants are from frozen waves at 6 distinct wavevectors, on a superlattice that is at least 9 Å across.", "Its magnetic state has less symmetry than its space group, as has any distortion that comes with it, which can split modes, and where it makes two kinds of one named point, the softer is listed.", "The LO–TO splitting is from Born charges and ε∞ found by perturbation theory with PBEsol+U, on the crystal as relaxed in PBEsol+U, with a U of 3.32 eV on Co, so the longitudinal modes and the highest frequency are less sure than the rest.", "On a superlattice under 10 Å across the displacements may be off by 5% or more, since it has few of the long waves on which they rest.", "The sums over the modes are given whether or not the crystal survives to each temperature, and leave out anharmonicity, thermal expansion and the spins' part.", "An instability between the calculated wavevectors could be missed, as could a weak one to a uniform strain.", "The Debye temperature is that of a Debye spectrum with the same mean frequency, and can lie far from the usual one, which rests on the sound waves.", "The dispersion's lines are in the reciprocal axes of the conventional cell, and run from Γ up to the wave that doubles the primitive cell. A point with * is interpolated, which is least sure for the lowest branches, and can make a real mode imaginary. At ζ = 0 the longitudinal modes have their shift for that direction. On a superlattice under 10 Å across, a low mode with * can be off by half or more, as one was in our test of HfVGe.", "The remaining notes are on the crystal's structure and ground state.", "r²SCAN can choose the wrong magnetic order, or give one to a crystal that really has none.", "r²SCAN puts the magnetic metals Cr, Fe and Co too low in energy beside many of their compounds, so this crystal's energy above the hull may be too high."], "caution": "The crystal's structure or ground state is in some doubt; see the notes after the results.", "structure": {"cell": {"a": 9.319, "c": 4.62}, "sites": [["Na", "4f", 0.1409, 0.1409, 0], ["Na", "8i", 0.1577, 0.4729, 0], ["Co", "4g", 0.1781, 0.8219, 0], ["O", "8i", 0.0404, 0.6939, 0]], "relaxed_in": "r²SCAN", "starting_structure": "a calculated one from the Materials Project"}, "values": {"has_imaginary_modes": false, "highest_frequency_cm-1": 770, "optical_frequencies_at_gamma_cm-1": [74, 74, 83, 85, 85, 91, 91, 94, 97, 97, 102, 104, 120, 127, 137, 137, 137, 140, 140, 145, 146, 152, 161, 161, 164, 164, 173, 176, 176, 179, 186, 189, 189, 199, 199, 201, 212, 225, 229, 231, 233, 234, 244, 257, 257, 299, 301, 302, 302, 302, 310, 310, 318, 319, 321, 325, 330, 330, 337, 352, 352, 649, 649, 667, 670, 711, 723, 723, 770], "frequencies_at_zone_boundary_cm-1": {"M": [36, 36, 42, 42, 52, 52, 72, 72, 91, 91, 99, 99, 113, 113, 118, 118, 134, 134, 136, 136, 140, 140, 156, 156, 158, 158, 158, 158, 160, 160, 175, 175, 175, 175, 200, 200, 212, 212, 221, 221, 232, 232, 236, 236, 241, 241, 244, 244, 271, 271, 299, 299, 309, 309, 310, 310, 330, 330, 333, 333, 337, 337, 357, 357, 659, 659, 671, 671, 716, 716, 759, 759], "X": [42, 42, 55, 55, 76, 76, 80, 80, 86, 86, 89, 89, 106, 106, 116, 116, 119, 119, 136, 136, 144, 144, 148, 148, 155, 155, 163, 163, 167, 167, 180, 180, 188, 188, 192, 192, 192, 192, 227, 227, 233, 233, 238, 238, 240, 240, 256, 256, 282, 282, 302, 302, 306, 306, 314, 314, 326, 326, 328, 328, 334, 334, 360, 360, 655, 655, 665, 665, 718, 718, 765, 765], "A": [57, 71, 74, 74, 77, 79, 102, 102, 107, 109, 112, 112, 118, 118, 119, 120, 126, 126, 145, 145, 152, 154, 154, 154, 168, 168, 180, 180, 183, 184, 189, 189, 197, 198, 199, 201, 204, 204, 217, 217, 229, 233, 244, 246, 257, 257, 263, 263, 271, 271, 275, 276, 299, 299, 305, 305, 308, 310, 318, 318, 328, 328, 360, 361, 641, 641, 649, 650, 714, 714, 732, 736], "R": [61, 61, 74, 74, 80, 80, 92, 92, 107, 107, 113, 113, 122, 122, 125, 125, 145, 145, 148, 148, 156, 156, 156, 156, 160, 160, 171, 171, 184, 184, 184, 184, 196, 196, 200, 200, 203, 203, 218, 218, 225, 225, 245, 245, 265, 265, 266, 266, 277, 277, 282, 282, 291, 291, 296, 296, 317, 317, 320, 320, 325, 325, 356, 356, 642, 642, 646, 646, 724, 724, 726, 726], "Z": [69, 69, 70, 70, 76, 76, 83, 83, 107, 107, 108, 108, 123, 123, 144, 144, 145, 145, 150, 150, 150, 150, 163, 163, 170, 170, 172, 172, 176, 176, 176, 176, 192, 192, 196, 196, 205, 205, 218, 218, 232, 232, 245, 245, 257, 257, 271, 271, 281, 281, 285, 285, 285, 285, 304, 304, 306, 306, 318, 318, 332, 332, 352, 352, 637, 637, 652, 652, 714, 714, 734, 734]}, "dispersion_cm-1": {"(ζ, 0, 0)": {"ζ = 0": [0, 0, 0, 74, 74, 83, 85, 85, 91, 93, 94, 97, 97, 102, 104, 120, 127, 137, 137, 137, 140, 140, 145, 146, 152, 161, 164, 164, 167, 173, 176, 179, 186, 189, 189, 199, 199, 201, 212, 215, 225, 229, 231, 233, 234, 244, 257, 261, 299, 301, 302, 302, 303, 310, 310, 318, 319, 321, 325, 331, 331, 337, 352, 369, 649, 650, 667, 670, 711, 723, 763, 770], "ζ = 1/4*": [20, 30, 43, 63, 74, 75, 76, 78, 85, 94, 97, 100, 109, 109, 115, 119, 121, 121, 123, 139, 140, 146, 148, 153, 155, 156, 161, 165, 169, 170, 172, 183, 185, 188, 189, 193, 197, 202, 219, 222, 230, 230, 233, 234, 239, 243, 255, 259, 289, 294, 302, 302, 304, 309, 312, 318, 323, 324, 326, 330, 332, 336, 355, 366, 652, 652, 666, 669, 712, 722, 764, 768], "ζ = 1/2": [42, 42, 55, 55, 76, 76, 80, 80, 86, 86, 89, 89, 106, 106, 116, 116, 119, 119, 136, 136, 144, 144, 148, 148, 155, 155, 163, 163, 167, 167, 180, 180, 188, 188, 192, 192, 192, 192, 227, 227, 233, 233, 238, 238, 240, 240, 256, 256, 282, 282, 302, 302, 306, 306, 314, 314, 326, 326, 328, 328, 334, 334, 360, 360, 655, 655, 665, 665, 718, 718, 765, 765]}, "(ζ, ζ, 0)": {"ζ = 0": [0, 0, 0, 74, 74, 83, 85, 85, 91, 93, 94, 97, 97, 102, 104, 120, 127, 137, 137, 137, 140, 140, 145, 146, 152, 161, 164, 164, 167, 173, 176, 179, 186, 189, 189, 199, 199, 201, 212, 215, 225, 229, 231, 233, 234, 244, 257, 261, 299, 301, 302, 302, 303, 310, 310, 318, 319, 321, 325, 331, 331, 337, 352, 369, 649, 650, 667, 670, 711, 723, 763, 770], "ζ = 1/4*": [19, 27, 57, 59, 65, 73, 74, 77, 85, 86, 94, 102, 110, 112, 119, 119, 120, 125, 125, 132, 141, 145, 150, 152, 158, 160, 161, 163, 164, 166, 173, 178, 182, 184, 191, 199, 200, 210, 215, 221, 231, 232, 233, 236, 241, 243, 251, 256, 282, 284, 300, 302, 305, 310, 310, 316, 327, 328, 330, 331, 332, 336, 354, 365, 653, 655, 669, 670, 713, 720, 762, 766], "ζ = 1/2": [36, 36, 42, 42, 52, 52, 72, 72, 91, 91, 99, 99, 113, 113, 118, 118, 134, 134, 136, 136, 140, 140, 156, 156, 158, 158, 158, 158, 160, 160, 175, 175, 175, 175, 200, 200, 212, 212, 221, 221, 232, 232, 236, 236, 241, 241, 244, 244, 271, 271, 299, 299, 309, 309, 310, 310, 330, 330, 333, 333, 337, 337, 357, 357, 659, 659, 671, 671, 716, 716, 759, 759]}, "(0, 0, ζ)": {"ζ = 0": [0, 0, 0, 74, 74, 83, 85, 85, 91, 91, 94, 97, 97, 102, 120, 124, 127, 137, 137, 137, 140, 140, 145, 146, 152, 161, 161, 164, 164, 173, 176, 176, 186, 189, 189, 199, 199, 199, 201, 213, 225, 229, 231, 233, 234, 244, 257, 257, 299, 301, 302, 302, 302, 310, 310, 318, 319, 321, 331, 331, 337, 352, 352, 355, 649, 649, 667, 670, 711, 723, 723, 770], "ζ = 1/4*": [41, 41, 71, 71, 79, 83, 83, 85, 96, 107, 107, 109, 110, 112, 125, 126, 140, 140, 140, 145, 145, 146, 151, 152, 153, 161, 161, 172, 172, 177, 177, 184, 187, 202, 202, 202, 206, 206, 214, 214, 214, 215, 219, 224, 257, 261, 261, 273, 282, 282, 289, 292, 303, 303, 308, 311, 313, 321, 325, 325, 328, 350, 353, 353, 643, 643, 658, 662, 717, 718, 718, 756], "ζ = 1/2": [69, 69, 70, 70, 76, 76, 83, 83, 107, 107, 108, 108, 123, 123, 144, 144, 145, 145, 150, 150, 150, 150, 163, 163, 170, 170, 172, 172, 176, 176, 176, 176, 192, 192, 196, 196, 205, 205, 218, 218, 232, 232, 245, 245, 257, 257, 271, 271, 281, 281, 285, 285, 285, 285, 304, 304, 306, 306, 318, 318, 332, 332, 352, 352, 637, 637, 652, 652, 714, 714, 734, 734]}}, "density_of_states": {"bin_width_cm-1": 40, "percent_of_modes": [1, 8, 11, 14, 15, 11, 9, 11, 9, 1, 0, 0, 0, 0, 0, 0, 5, 2, 3, 0]}, "mean_frequency_cm-1": 251, "mean_frequency_by_element_cm-1": {"Na": 184, "Co": 199, "O": 378}, "debye_temperature_of_the_mean_frequency_K": 482, "widest_gap_cm-1": 268, "branch_groups": [{"branches": 64, "range_cm-1": [0, 369], "kinetic_energy_percent": {"Na": 56, "O": 27, "Co": 17}}, {"branches": 4, "range_cm-1": [637, 671], "kinetic_energy_percent": {"O": 99}}, {"branches": 4, "range_cm-1": [711, 770], "kinetic_energy_percent": {"O": 68, "Co": 32}}], "zero_point_energy_meV_per_atom": 46.7, "vibrational_free_energy_meV_per_atom": {"50 K": 46, "100 K": 44, "200 K": 29, "298 K": 5, "600 K": -108, "1000 K": -316}, "vibrational_entropy_J_per_K_mol_atoms": {"50 K": 2.4, "100 K": 8.3, "200 K": 19.3, "298 K": 27.4, "600 K": 43.4, "1000 K": 55.8}, "isochoric_heat_capacity_J_per_K_mol_atoms": {"50 K": 5.1, "100 K": 12.3, "200 K": 19.0, "298 K": 21.5, "600 K": 23.9, "1000 K": 24.6}, "isochoric_specific_heat_at_298_K_J_per_g_K": 0.808, "mean_on_site_force_constant_N_per_m": {"Na": 54, "Co": 262, "O": 174}, "rms_displacement_along_one_axis_at_298_K_Å": {"Na": 0.148, "Co": 0.106, "O": 0.115}, "rms_displacement_along_one_axis_at_0_K_Å": {"Na": 0.072, "Co": 0.047, "O": 0.064}, "rms_displacement_by_axis_at_298_K_Å": {"Na": {"c": 0.154, "perpendicular to c": 0.145}, "Co": {"c": 0.104, "perpendicular to c": 0.106}, "O": {"c": 0.117, "perpendicular to c": 0.115}}}, "ground_state": {"method": "r²SCAN", "program": "dft", "energy_above_hull_meV_per_atom": 2, "magnetic_order": "antiferromagnetic"}, "notes_on_the_results": {"notes": ["The optical frequencies at Γ are without the shift of the longitudinal modes, which takes none above the highest.", "The zone's boundary is listed only where a wave doubles the cell. The softest mode there has 59% of its kinetic energy on Na, 22% on O and 19% on Co, and moves the atoms mostly perpendicular to c. Na moves furthest.", "The forces are those of its calculated antiferromagnetic order at 0 K.", "The remaining notes are on the crystal's structure and ground state.", "Learned potentials relaxed some other structures of this formula and put them higher, and DFT didn't calculate them, so one may still be lower.", "Without a U, the gap in r²SCAN of a compound with moments on an open d shell can be several times too narrow."]}, "run_times": {"this_property": ["r²SCAN single point, 85 runs (spin-polarised): from 44 s to 19 min (both of those: 48 atoms, 32 k-points) on 16 vCPUs, summing to 12 h.", "PBEsol+U single point, 3 runs (48 atoms, spin-polarised): from 21 s (3×3×3 k-mesh) to 34 s (45 k-points) on 16 vCPUs (AMD EPYC), summing to 76 s.", "PBEsol+U search for the lowest filling of the orbitals (48 atoms, 2×2×2 k-mesh, spin-polarised, light settings): 3.2 min on 16 vCPUs (AMD EPYC).", "PBEsol+U relaxation (48 atoms, 3×3×3 k-mesh, spin-polarised, 4 steps): 36 s on 16 vCPUs (AMD EPYC).", "PBEsol+U single point with band energies, 2 runs (48 atoms, 45 k-points, spin-polarised): 47 s (bands at 13 k-points) and 61 s (bands at 26 k-points) on 16 vCPUs (AMD EPYC).", "PBEsol+U DFPT permittivity and Born charges with their ground state (48 atoms, 3×3×3 k-mesh, 4×4×4 k-mesh for the field's response in a reduced basis, spin-polarised): 14 min on 32 vCPUs (AMD EPYC).", "phonopy, phonon spectrum and thermal properties from given force constants (24 atoms): 3 s on 4 vCPUs (AMD EPYC).", "phonopy, phonon density of states from given force constants (24 atoms): 2 s on 4 vCPUs (AMD EPYC).", "phonopy, phonon dispersion from given force constants (24 atoms): 2 s on 4 vCPUs (AMD EPYC).", "Together these used 202 vCPU-hours."]}}